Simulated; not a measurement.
{"material": "amorphous Zr₈₈Si₁₂ oxide", "family": "amorphous high-κ oxides", "design": {"base": "Zr", "second": "Si", "second_percent": 12, "third": null, "third_percent": 0, "fourth": null, "fourth_percent": 0, "nitrogen": 0}, "nominal_atomic_percent": {"O": 66.67, "Si": 4.0, "Zr": 29.33}, "method": "The learned potential PET-MAD-S 1.6 cooled 6 melts of about 99 atoms (starting temperature 3600 to 4300 K) at 79 to 95 K/ps, with its pressure corrected to DFT's, to 45% of their starting temperature, and then to 300 K in a few ps. r²SCAN+rVV10 then relaxed each glass's atoms and volume at 0 K. Springs kept the hot anions from pairing. So fast a quench leaves more disorder than a real glass has, and the composition may really crystallise or unmix. VASP then calculated the cells in r²SCAN+rVV10 at one k-point, without spin. A cell counts as relaxed if no force is over 0.15 eV/Å. A learned potential proposes how the ions follow a strain or a field, and directions in which it slides are pinned. That can leave one cell's modulus a fifth too high. The moduli are Voigt's averages, an upper bound. Neighbours are counted within 1.32 times the cation's usual distance to its three nearest anions, and their means are over the cations. The mean bond length averages each kind of bond's median. The formation energy is from the elements' crystals and molecules, whose runs had their own cutoff and k-meshes, with no correction. The electrons' responses are plain r²SCAN's. The spectrum is of independent electrons on a finer mesh, with the empty bands raised by HSE06's shift. Tauc's line is fitted where α is 30,000 to 200,000 per cm, and no gap is given where it ends well below the cells' lowest transitions. The index is at 633 nm, from ε∞ in a finite field, with that spectrum's dispersion.", "check_against_measurements": {"summary": "Against measurements on dense films and bulk glasses of oxides and oxynitrides, this method's mean error, and its root-mean-square error in a change, were: density 1% low and 5% (45 cases); Young's modulus 18% low and 21% (29 cases); index 1% high and 3% (34 cases); dielectric constant κ 3% low and 37% (76 cases); Tauc gap 13% low and 23% (31 cases, and 1 with no value). Over amorphous materials of all sorts, they were 1% high and 2% for 50 bond lengths, and 1% high and 13% for 53 coordination numbers. No formation energy or thermal conductivity was compared.", "properties": {"density": {"bar": "met", "least_change_taken_as_resolved": "12%"}, "Young's modulus": {"bar": "missed, with an error in a change of 21% (23% among films), against a bar of 11% and 64% for predicting no change", "least_change_taken_as_resolved": "26%"}, "refractive index": {"bar": "missed, with an error in a change of 4.1% among films, against a bar of 3.5% and 19% for predicting no change", "least_change_taken_as_resolved": "7%"}, "dielectric constant κ": {"bar": "missed, with an error in a change of 37% (45% among films), against a bar of 15% and 90% for predicting no change", "least_change_taken_as_resolved": "57%"}, "Tauc gap": {"bar": "missed, with an error in a change of 23%, against a bar of 9% and 39% for predicting no change", "least_change_taken_as_resolved": "26%"}, "mean bond length": {"bar": "missed, with an error in a change of 2.7% among films, against a bar of 2% and 22% for predicting no change", "least_change_taken_as_resolved": "4%"}, "mean coordination number": {"bar": "missed, with an error in a change of 13% (15% among films), against a bar of 10% and 69% for predicting no change", "least_change_taken_as_resolved": "17%"}}}, "known_limit": "In the comparison with measurements, five of nine films with much La or Zr had a calculated κ of 1.6 to 1.8 times the measured one, though two of LaLuO₃ had a third too little. So a rise in κ that comes from adding either may not be real.", "density_g_per_cm3": {"mean": 5.182, "standard_error": 0.065, "cells": 6}, "youngs_modulus_gpa": {"mean": 129.811, "standard_error": 6.291, "cells": 6}, "refractive_index": {"mean": 2.135, "standard_error": 0.02, "cells": 4}, "static_dielectric_constant": {"mean": 22.782, "standard_error": 1.33, "cells": 4}, "tauc_gap_ev": {"mean": 5.124, "standard_error": 0.05, "cells": 4}, "mean_coordination": {"mean": 6.237, "standard_error": 0.08, "cells": 6}, "mean_bond_length_angstrom": {"mean": 2.096, "standard_error": 0.004, "cells": 6}, "formation_energy_ev_per_atom": {"mean": -3.571, "standard_error": 0.006, "cells": 6}, "reuss_lower_bound_on_youngs_modulus_gpa": 101.096, "neighbours": {"O": {"Si": {"number": 0.247, "median_distance_angstrom": 1.635}, "Zr": {"number": 2.871, "median_distance_angstrom": 2.135}}, "Si": {"O": {"number": 4.083, "median_distance_angstrom": 1.635}}, "Zr": {"O": {"number": 6.534, "median_distance_angstrom": 2.135}}}, "spectrum": {"note": "Near and below the gap it includes the defect states that so fast a quench leaves.", "photon_energy_ev": [4.1, 4.6, 5.1, 5.6, 6.1, 6.6, 7.1, 7.6, 8.1], "epsilon_2": [0.0, 0.0, 0.034, 0.412, 1.512, 3.265, 4.702, 5.396, 5.597]}, "notes_on_the_results": {"remarks": ["HSE06's highest filled and lowest empty levels at Γ, which may be a defect's, lie 4.90, 5.00, 5.07, 5.34 eV apart in the cells. It puts the six levels on each side of the gap 1.15 eV further apart, on average, than r²SCAN does.", "Tauc's line is fitted to the cells' mean r²SCAN spectrum of independent electrons, raised by that much, where α is 30,000 to 200,000 cm⁻¹. α first reaches 10,000 cm⁻¹ at 5.30 eV and 100,000 cm⁻¹ at 5.90 eV.", "The cells' own indices are 2.135, 2.157, 2.170, 2.078, and those cells' mean density is 5.220 g/cm³."]}, "run_times": ["melt and quench on the learned potential PET-MAD-S 1.6 (with VASP's single points, to correct its pressure), 6 runs (99 atoms): 5,197 to 5,425 s each on 4 vCPUs (AMD EPYC).", "r²SCAN+rVV10 relaxation in VASP, 6 runs (99 atoms): 520 to 819 s each on 16 vCPUs (AMD EPYC, Intel Xeon).", "r²SCAN response to a field in VASP, 4 runs (99 atoms): 1,145 to 1,994 s each on 16 vCPUs (AMD EPYC, Intel Xeon).", "r²SCAN+rVV10 force constants in VASP, 4 runs (99 atoms): 481 to 599 s each on 16 vCPUs (AMD EPYC, Intel Xeon).", "r²SCAN+rVV10 elastic constants in VASP, 6 runs (99 atoms): 907 to 1,068 s each on 16 vCPUs (AMD EPYC, Intel Xeon).", "HSE06 levels in VASP, 4 runs (99 atoms): 164 to 330 s each on 16 vCPUs (AMD EPYC, Intel Xeon).", "r²SCAN optical spectrum in VASP, 4 runs (99 atoms): 548 to 1,098 s each on 16 vCPUs (AMD EPYC, Intel Xeon)."]}